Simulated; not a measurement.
{"formula": "C2H6KN4O4P", "space_group": "Fdd2", "property": "band gap", "method": {"name": "HSE06, without phonons or spin–orbit coupling, but for the values that name the coupling", "program": "dft"}, "notes": ["HSE06's band edges were sought on its k-mesh, at points where the ground state's bands lie at or near their edges, and where its own levels pointed to a narrower gap. So a place that symmetry doesn't fix is usually taken from those bands, and is only rough.", "Coordinates of k are in the reciprocal axes of the conventional cell."], "structure": {"cell": {"a": 10.336, "b": 12.542, "c": 10.842}, "sites": [["K", "8a", 0, 0, -0.0043], ["C", "16b", 0.0821, 0.1377, 0.7138], ["P", "8a", 0, 0, 0.3133], ["O", "16b", 0.0178, 0.3607, 0.28], ["O", "16b", 0.032, 0.1003, 0.245], ["N", "16b", 0.0981, 0.2987, 0.9497], ["N", "16b", 0.1219, 0.2288, 0.6562], ["H", "16b", 0.0281, 0.2941, 0.8848], ["H", "16b", 0.0669, 0.2939, 0.679], ["H", "16b", 0.1132, 0.4796, 0.2327]], "relaxed_in": "r²SCAN+rVV10", "starting_structure": "a calculated one from the Materials Project"}, "values": {"band_gap_eV": 6.97, "gap_type": "indirect", "valence_top_at": "near k = (0, 0, 0.67)", "conduction_bottom_at": "zone-boundary point k = (0.5, 0.5, 0.5)", "least_direct_gap_eV": 7.01, "least_direct_gap_at": "near k = (0.21, 0.25, 0.83)", "band_gap_with_spin_orbit_eV": 6.97}, "ground_state": {"method": "r²SCAN+rVV10", "program": "dft", "energy_above_hull_meV_per_atom": 30, "band_gap_eV": 5.87, "magnetic_order": "none"}, "notes_on_the_results": {"notes": ["Spin–orbit coupling doesn't change the gap in r²SCAN on this structure, and so is taken not to change HSE06's."], "on_the_method": {"known_error": "In our tests on 19 crystals other than halides to which it gave over 6 eV, HSE06 missed the measured gap, mostly an edge of absorption, by 0.65 eV on average, and was usually too narrow."}}, "run_times": {"this_property": ["HSE06 single point with band energies (36 atoms, 16 k-points, bands at 3 k-points): 36 s on 16 vCPUs (AMD EPYC).", "r²SCAN single point (36 atoms, 3×3×3 k-mesh): 21 s on 4 vCPUs (AMD EPYC).", "r²SCAN single point (36 atoms, 5×5×5 k-mesh): 23 s on 16 vCPUs (Intel Xeon).", "r²SCAN single point with band energies, 2 runs (36 atoms, 3×3×3 k-mesh): 16 s (bands at 53 k-points) and 19 s (bands at 60 k-points) on 16 vCPUs (AMD EPYC).", "r²SCAN+SOC single point with band energies (36 atoms, 3×3×3 k-mesh, with a search for the band edges over many further k-points): 71 s on 16 vCPUs (AMD EPYC).", "Together these used 45 vCPU-minutes.", "Of these, the runs added for a study of the band edges with spin–orbit coupling (methods run: r²SCAN, r²SCAN+SOC) used 36 vCPU-minutes.", "A calculation may also rest on runs that weren't added for it."]}}